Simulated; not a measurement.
{"material": "amorphous SiO₂/largely crystalline HfO₂ with an oxide layer of 75% Ti and 25% Ga", "family": "dipole layers between amorphous silica and largely crystalline hafnia", "design": {"dopant": "Ga", "codopant": "Ti", "share": 75}, "added_cations_1e14_per_cm2": {"Ga": 1.81, "Ti": 5.44}, "method": "Learned potentials made this structure. NEP89 quenched the two films, and PET-MAD relaxed them, and then, with every mass set to 25 u, melted the middle of the stack at 5000 K, held it at 3200 K for 4.5 ps, cooled it to 1400 K in 9 ps and then to 100 K, and relaxed it. r²SCAN at 500 eV (PAW, Γ point, dipole correction) then relaxed it for up to 12 steps, towards 0.12 eV/Å. Atoms tagged 0 stayed where the potentials put them, and those tagged 2 moved as one body. The undoped stacks' and crystalline oxides' values were calculated beforehand in the DFT code, with the same PAW files. A threshold shift is the vacuum step of a blank, which is the same stack with a layer of HfO₂, less this stack's.", "check_against_measurements": "This method missed its check: for six elements, differences between mean shifts were 0.32 V off, where 0.25 was allowed and predicting no change gives 0.44. That supports a large change's direction, and not its size. The other quantities are unchecked. No measured shift was compared for Ga. Measured with Ti alone, in other stacks: about +0.25 V for 1 nm of its oxide (Maeng et al., Applied Physics Letters 96, 082905, 2010).", "limits": "There is no silicon channel, gate metal or fixed charge, and the layer was put at the interface by hand. The potentials have no explicit long-range electrostatics. PET-MAD's energies favour large dipoles more than r²SCAN's do, so it probably exaggerates differences between layers. The slab's free faces can set its gap. The melt's height is fixed by an assumed volume for each oxide, which the added thickness mostly repeats.", "note": "This is one small glass. Its step scatters from glass to glass by 0.6 to 1.2 V, depending on the layer, so only the mean of many is a prediction. A state's shares are as the DFT code divides it among the atoms, and another division would give other shares.", "zero_of_the_shifts": "The blank only adds HfO₂ to HfO₂, which should shift nothing, yet its vacuum step lies 0.26 ± 0.05 V from that of the stack with no layer, for an unknown cause. So the zero of these shifts is unsure by about that much, and those from the blank were mostly more negative than the measured ones.", "threshold_shift_of_all_cells_V": {"mean": 0.003, "standard_error": 0.065, "cells": 126, "mean_from_the_stack_with_no_layer": 0.259}, "r2SCAN": {"vacuum_step_hafnia_less_silica_eV": -2.252, "slab_gap_eV": 2.803, "highest_filled_state_shares": {"Si": 0.04, "O": 0.95, "Hf": 0.0, "Ga": 0.01, "Ti": 0.0}, "lowest_empty_state_shares": {"Si": 0.0, "O": 0.22, "Hf": 0.03, "Ga": 0.01, "Ti": 0.74}, "threshold_shift_V": 1.29, "largest_force_left_eV_per_angstrom": 0.11, "dopants": {"Ga": {"effective_coordination_number": 3.9, "oxygen_bond_angstrom": 1.838, "share_of_its_oxygens_on_Si": 0.38, "share_of_its_oxygens_on_Hf": 0.5}, "Ti": {"effective_coordination_number": 4.53, "oxygen_bond_angstrom": 1.872, "share_of_its_oxygens_on_Si": 0.18, "share_of_its_oxygens_on_Hf": 0.68}}, "Si_O_Si_bridges": 44, "oxygens_on_one_Si": 8, "O_O_bonds": 0}, "structure_from_the_learned_potentials": {"cell_angstrom": [10.5, 10.5, 29.0], "elements": "Si O Si O O Si Si O Si O O O O Si O Si O O O O Si O Si O O Si Si Si O O O O Si O O Si O O O Si O O O Si O Si O O O O O O O Si Si O O O O O O O Si Si Si O Si O O Si O O Hf Hf Hf Hf Hf O O O Hf Hf O Hf Hf O O O O O O Hf O O O O O O Hf Hf O Hf O O O O O O Hf O O O Hf O Hf O Hf Hf O O O O O Hf O Hf O O O O O Hf Hf O Hf Hf O O O O O O O O Ga Ga Ti O O Ti O O O O Ti Ti O Ti Ti O O O O O O O O", "tags": "11110010100100000000010111100001010100101010001010110011000111111111001122212222211122112112121211111212111212122212112122121212122112212111212211111111111111111111111", "positions_angstrom": [[7.042, 4.76, 9.204], [3.975, 2.983, 11.794], [7.91, 2.955, 13.159], [1.742, 9.444, 14.229], [0.617, 8.298, 5.882], [5.634, 7.336, 8.563], [5.302, 3.868, 11.561], [6.863, 6.361, 9.012], [0.845, 8.061, 14.141], [8.092, 10.269, 7.958], [0.619, 5.64, 6.018], [4.92, 7.895, 9.9], [3.835, 1.949, 5.392], [0.667, 4.243, 6.848], [4.625, 6.351, 7.737], [8.202, 0.136, 6.364], [4.425, 3.103, 7.633], [7.179, 9.641, 5.552], [0.771, 4.534, 8.446], [8.822, 2.155, 8.592], [4.677, 1.736, 8.472], [5.802, 4.04, 10.003], [8.435, 2.931, 7.226], [2.477, 8.816, 9.746], [4.774, 5.318, 12.065], [3.172, 5.612, 11.862], [2.893, 2.042, 11.02], [1.352, 7.004, 6.478], [7.817, 1.752, 6.241], [5.42, 7.312, 5.39], [9.778, 3.491, 6.526], [9.186, 9.398, 12.121], [3.579, 0.453, 6.035], [6.475, 3.228, 12.466], [2.006, 3.444, 6.415], [3.65, 8.373, 10.806], [9.753, 10.49, 5.884], [1.272, 7.04, 8.111], [3.057, 7.208, 11.778], [5.799, 8.831, 5.957], [1.633, 2.79, 10.3], [2.869, 7.014, 5.929], [7.844, 1.761, 17.225], [7.788, 0.97, 9.007], [6.238, 1.427, 8.796], [0.658, 9.84, 6.38], [8.298, 4.55, 10.177], [2.009, 0.063, 5.825], [0.212, 4.937, 10.982], [0.725, 9.852, 7.989], [7.958, 0.455, 10.486], [2.236, 1.066, 12.105], [3.978, 0.544, 7.613], [3.627, 3.347, 6.238], [9.838, 8.032, 11.556], [10.423, 8.271, 10.06], [5.976, 8.555, 7.55], [4.214, 4.76, 5.639], [7.401, 4.099, 7.749], [0.506, 7.67, 12.629], [10.182, 8.518, 15.156], [3.844, 1.52, 9.828], [9.176, 5.117, 11.393], [1.313, 4.336, 9.967], [8.076, 0.083, 12.043], [2.29, 4.952, 13.079], [1.1, 8.506, 8.964], [8.882, 6.71, 11.591], [4.566, 9.791, 5.474], [4.319, 6.324, 6.134], [8.506, 1.491, 12.76], [2.679, 5.12, 10.374], [6.982, 4.528, 22.078], [9.57, 2.775, 23.176], [4.319, 9.777, 23.169], [0.606, 10.108, 16.021], [9.572, 9.774, 23.174], [8.423, 1.028, 23.602], [5.573, 6.276, 21.593], [2.852, 6.277, 21.789], [1.736, 4.528, 22.08], [5.55, 6.206, 19.446], [0.216, 2.806, 17.426], [0.545, 2.642, 19.422], [9.569, 6.274, 23.176], [5.613, 4.53, 23.553], [1.447, 9.466, 17.784], [8.259, 4.03, 17.119], [0.363, 8.03, 23.542], [9.336, 6.577, 17.815], [6.006, 3.185, 18.121], [1.736, 8.028, 22.073], [9.431, 1.445, 19.443], [8.422, 4.528, 23.604], [4.321, 7.968, 19.715], [0.362, 4.523, 23.55], [1.585, 6.828, 14.91], [1.443, 0.888, 19.935], [2.85, 7.997, 18.323], [3.624, 0.947, 17.135], [10.24, 4.493, 15.362], [6.985, 8.023, 22.074], [2.053, 0.959, 16.03], [2.849, 2.78, 21.792], [7.0, 9.579, 18.062], [5.122, 1.776, 16.164], [6.853, 4.553, 20.003], [0.324, 2.77, 21.594], [4.869, 2.676, 19.63], [8.103, 6.274, 21.782], [6.862, 7.962, 19.975], [5.57, 2.786, 21.593], [6.986, 1.028, 22.074], [2.849, 9.778, 21.781], [0.198, 9.768, 19.448], [5.612, 1.029, 23.541], [7.938, 2.924, 19.082], [5.455, 9.674, 19.376], [8.423, 8.02, 23.602], [4.144, 6.369, 17.662], [8.098, 2.779, 21.788], [3.172, 8.031, 23.599], [9.548, 4.234, 19.525], [4.32, 2.779, 23.179], [1.544, 8.174, 19.94], [1.733, 1.027, 22.075], [6.693, 1.371, 19.944], [3.172, 1.026, 23.6], [1.536, 4.5, 19.825], [0.321, 9.779, 21.589], [5.613, 8.028, 23.545], [5.905, 6.48, 15.962], [2.85, 4.742, 18.038], [3.172, 4.531, 23.61], [4.321, 6.278, 23.178], [0.015, 6.067, 19.454], [5.572, 9.773, 21.586], [6.72, 6.769, 17.844], [3.103, 2.702, 18.255], [4.207, 4.664, 19.611], [0.328, 6.273, 21.595], [9.422, 9.517, 17.669], [0.363, 1.023, 23.548], [8.095, 9.775, 21.792], [3.025, 10.327, 13.135], [8.965, 5.596, 16.292], [8.06, 0.027, 16.736], [4.06, 9.491, 11.87], [9.625, 0.913, 15.736], [1.542, 5.037, 14.755], [4.264, 0.79, 19.259], [7.055, 9.995, 15.401], [9.473, 8.013, 19.791], [1.541, 6.336, 18.091], [6.364, 3.054, 16.24], [9.444, 2.802, 16.191], [7.792, 2.936, 14.793], [8.151, 8.011, 18.49], [5.762, 9.514, 14.149], [8.88, 4.189, 12.701], [7.726, 6.417, 15.328], [6.725, 9.988, 12.661], [4.325, 0.02, 14.415], [4.155, 9.458, 17.607], [5.543, 4.551, 15.723], [5.293, 7.827, 14.684], [2.561, 4.45, 16.049]]}, "structure_after_r2SCAN": {"cell_angstrom": [10.5, 10.5, 29.0], "elements": "Si O Si O O Si Si O Si O O O O Si O Si O O O O Si O Si O O Si Si Si O O O O Si O O Si O O O Si O O O Si O Si O O O O O O O Si Si O O O O O O O Si Si Si O Si O O Si O O Hf Hf Hf Hf Hf O O O Hf Hf O Hf Hf O O O O O O Hf O O O O O O Hf Hf O Hf O O O O O O Hf O O O Hf O Hf O Hf Hf O O O O O Hf O Hf O O O O O Hf Hf O Hf Hf O O O O O O O O Ga Ga Ti O O Ti O O O O Ti Ti O Ti Ti O O O O O O O O", "tags": "11110010100100000000010111100001010100101010001010110011000111111111001122212222211122112112121211111212111212122212112122121212122112212111212211111111111111111111111", "positions_angstrom": [[7.167, 4.797, 9.194], [4.157, 3.114, 11.79], [8.141, 3.173, 13.084], [2.095, 9.769, 14.14], [0.617, 8.298, 5.882], [5.634, 7.336, 8.563], [5.478, 3.995, 11.57], [6.863, 6.361, 9.012], [1.171, 8.4, 14.111], [8.092, 10.269, 7.958], [0.619, 5.64, 6.018], [4.994, 7.959, 9.891], [3.835, 1.949, 5.392], [0.667, 4.243, 6.848], [4.625, 6.351, 7.737], [8.202, 0.136, 6.364], [4.425, 3.103, 7.633], [7.179, 9.641, 5.552], [0.771, 4.534, 8.446], [8.822, 2.155, 8.592], [4.677, 1.736, 8.472], [6.018, 4.006, 10.036], [8.435, 2.931, 7.226], [2.553, 8.861, 9.65], [4.963, 5.494, 11.919], [3.37, 5.817, 11.723], [2.985, 2.254, 11.042], [1.352, 7.004, 6.478], [7.817, 1.752, 6.241], [5.42, 7.312, 5.39], [9.778, 3.491, 6.526], [9.344, 9.587, 12.169], [3.579, 0.453, 6.035], [6.64, 3.455, 12.559], [2.006, 3.444, 6.415], [3.735, 8.542, 10.727], [9.753, 10.49, 5.884], [1.272, 7.04, 8.111], [3.207, 7.406, 11.77], [5.799, 8.831, 5.957], [1.721, 3.05, 10.411], [2.869, 7.014, 5.929], [8.41, 2.322, 17.114], [7.788, 0.97, 9.007], [6.238, 1.427, 8.796], [0.658, 9.84, 6.38], [8.508, 4.75, 10.081], [2.009, 0.063, 5.825], [0.396, 5.312, 10.902], [0.725, 9.852, 7.989], [8.04, 0.491, 10.474], [2.352, 1.31, 12.161], [3.978, 0.544, 7.613], [3.627, 3.347, 6.238], [9.975, 8.206, 11.611], [10.52, 8.37, 10.099], [5.976, 8.555, 7.55], [4.214, 4.76, 5.639], [7.401, 4.099, 7.749], [0.672, 7.919, 12.673], [10.596, 8.899, 15.199], [3.822, 1.636, 9.82], [9.349, 5.349, 11.306], [1.433, 4.555, 9.924], [8.234, 0.252, 12.03], [2.539, 5.14, 12.962], [1.145, 8.529, 8.944], [8.996, 6.902, 11.658], [4.566, 9.791, 5.474], [4.319, 6.324, 6.134], [8.653, 1.683, 12.691], [2.842, 5.327, 10.247], [7.647, 5.179, 21.881], [10.235, 3.426, 22.979], [4.984, 10.428, 22.972], [1.103, 10.593, 15.862], [10.237, 10.425, 22.977], [9.088, 1.679, 23.405], [6.238, 6.927, 21.396], [3.516, 6.928, 21.592], [2.401, 5.179, 21.883], [6.196, 6.809, 19.271], [0.723, 3.306, 17.229], [1.204, 3.271, 19.206], [10.234, 6.924, 22.979], [6.278, 5.182, 23.356], [2.083, 10.084, 17.614], [8.79, 4.596, 16.944], [1.028, 8.681, 23.345], [9.934, 7.159, 17.639], [6.585, 3.78, 17.991], [2.401, 8.679, 21.876], [10.075, 2.069, 19.308], [9.086, 5.179, 23.407], [4.97, 8.583, 19.535], [1.027, 5.174, 23.353], [2.034, 7.209, 14.8], [2.086, 1.511, 19.736], [3.492, 8.616, 18.159], [4.033, 1.512, 17.033], [10.681, 4.99, 15.192], [7.65, 8.674, 21.877], [2.509, 1.49, 15.854], [3.514, 3.431, 21.595], [7.644, 10.18, 17.932], [5.56, 2.288, 16.093], [7.53, 5.218, 19.805], [0.989, 3.421, 21.397], [5.446, 3.259, 19.482], [8.768, 6.925, 21.585], [7.512, 8.571, 19.794], [6.235, 3.437, 21.396], [7.651, 1.679, 21.877], [3.514, 10.429, 21.584], [0.828, 10.418, 19.269], [6.277, 1.68, 23.344], [8.573, 3.542, 18.91], [6.071, 10.307, 19.193], [9.088, 8.672, 23.405], [4.778, 6.957, 17.49], [8.763, 3.43, 21.591], [3.837, 8.682, 23.402], [10.201, 4.854, 19.302], [4.984, 3.43, 22.982], [2.21, 8.829, 19.764], [2.398, 1.678, 21.878], [7.303, 1.989, 19.766], [3.837, 1.677, 23.403], [2.171, 5.142, 19.643], [0.986, 10.43, 21.392], [6.278, 8.679, 23.348], [6.436, 6.966, 15.846], [3.472, 5.364, 17.878], [3.837, 5.182, 23.412], [4.986, 6.929, 22.981], [0.643, 6.691, 19.26], [6.237, 10.424, 21.389], [7.339, 7.386, 17.66], [3.587, 3.299, 18.175], [4.848, 5.268, 19.444], [0.993, 6.924, 21.398], [10.045, 10.165, 17.513], [1.028, 1.674, 23.351], [8.76, 10.426, 21.595], [3.364, 10.62, 13.027], [9.48, 6.174, 16.139], [8.629, 0.621, 16.555], [4.169, 9.749, 11.664], [10.136, 1.429, 15.523], [1.985, 5.425, 14.66], [4.832, 1.383, 19.144], [7.505, 10.572, 15.319], [10.13, 8.635, 19.599], [2.178, 6.965, 17.924], [6.825, 3.552, 16.123], [9.942, 3.323, 16.012], [8.182, 3.275, 14.715], [8.779, 8.625, 18.324], [6.101, 9.986, 14.256], [9.121, 4.346, 12.563], [8.226, 6.908, 15.125], [6.865, 10.2, 12.65], [4.623, 0.45, 14.311], [4.778, 10.084, 17.445], [6.013, 5.05, 15.62], [5.627, 8.288, 14.692], [3.054, 4.918, 15.964]]}, "run_times": ["melt and quench of 2 cells with the learned potential PET-MAD, 64 runs (167 atoms): 2,525 to 5,817 s each on 4 vCPUs (AMD EPYC, Intel Xeon).", "r²SCAN relaxation, 128 runs (167 atoms): 104 to 1,191 s each on 16 vCPUs (AMD EPYC, Intel Xeon).", "HSE06 single point, 4 runs (167 atoms): 773 to 1,158 s each on 16 vCPUs (Intel Xeon)."]}